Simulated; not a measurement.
{"formula": "RbInS2", "space_group": "C2/c", "property": "relaxed structure and ground state", "method": {"name": "BLYP", "program": "dft", "in_general": "The crystal is relaxed with density functional theory in a plane-wave PAW code, using BLYP, a GGA functional, with spin. DFT starts from a learned potential's guess (PET-MAD or PET-OMat) where that lies near the starting structure, and from the starting structure too where the guess goes far. A few collinear magnetic orders are tried wherever a moment survives, and the relaxation keeps the starting symmetry unless such an order lowers it. All this is at 0 K, for perfectly ordered crystals, without zero-point energy, spin–orbit coupling, a Hubbard U or long-range dispersion forces."}, "values": {"volume_Å3_per_atom": 33.16, "density_g_per_cm3": 3.31, "formation_energy_eV_per_atom": -1.016, "band_gap_eV": 1.79, "least_direct_gap_eV": 1.81, "magnetic_order": "none"}, "structure": {"cell": {"a": 11.572, "b": 11.572, "c": 16.112, "beta": 100.41}, "sites": [["Rb", "8f", 0.0353, 0.1882, 0.3871], ["Rb", "8f", 0.215, 0.4389, 0.1123], ["In", "8f", 0.1014, 0.1886, 0.6604], ["In", "8f", 0.1462, 0.436, 0.8402], ["S", "4e", 0, 0.4325, 0.25], ["S", "4e", 0, 0.9432, 0.25], ["S", "8f", 0.0456, 0.3129, 0.9365], ["S", "8f", 0.2046, 0.0633, 0.5666], ["S", "8f", 0.2445, 0.188, 0.2492]], "relaxed_in": "BLYP", "starting_structure": "a measured one from the Crystallography Open Database", "before_relaxation": {"space_group": "C2/c", "cell": {"a": 11.065, "b": 11.064, "c": 15.58, "beta": 100.24}, "sites": [["Rb", "8f", 0.0349, 0.1875, 0.3878], ["Rb", "8f", 0.2155, 0.4381, 0.1122], ["In", "8f", 0.1018, 0.1883, 0.6598], ["In", "8f", 0.1467, 0.4367, 0.8404], ["S", "4e", 0, 0.4285, 0.25], ["S", "4e", 0, 0.9464, 0.25], ["S", "8f", 0.0467, 0.3128, 0.938], ["S", "8f", 0.2034, 0.0625, 0.5638], ["S", "8f", 0.2412, 0.1878, 0.2498]]}}, "measured": ["Measured at an unlisted temperature: a = 11.065 Å, b = 11.064 Å, c = 15.580 Å and β = 100.24° (Huang et al., Journal of Solid State Chemistry 178, 2128, 2005; COD 1535651). The relaxed volume is 13.1% larger. In the measured cell, the relaxed fractional coordinates put every atom within 0.05 Å of its measured place."], "notes_on_the_results": {"notes": ["Relaxed RbInS₂: space group C2/c, 32 atoms in the primitive cell, 33.16 Å³ per atom, 3.31 g/cm³", "Neighbours: Rb1 has 8 S (6 at 3.46 to 3.57 and 2 at 4.13 to 4.18 Å) and 2 Rb at 4.08 and 4.10 Å. Rb2 has 8 S (6 at 3.46 to 3.63 and 2 at 4.14 to 4.19 Å), 2 Rb at 4.08 and 4.10 Å and 2 In at 4.16 Å. In1 and In2 have 4 S at 2.53 to 2.54 Å [InS₄ tetrahedron]. S1, S2 and S5 have 2 In at 2.53 Å (106° apart) and 4 Rb at 3.56 to 3.63 Å. S3 and S4 have 2 In at 2.54 Å (106 to 109° apart) and 4 Rb (2 at 3.46 to 3.50 and 2 at 4.13 to 4.19 Å).", "Formation energy: −1.016 eV per atom, from bcc Rb (space group Im-3m), tetragonal In (space group I4/mmm) and orthorhombic S₈ (space group Fddd).", "Magnetism: no moments survive from a start with parallel spins.", "Band gap (BLYP): 1.79 eV, indirect, from a point near k = (0.2, 0.2, −0.13) to Γ. At their nearest, the two edges' k-points lie 0.16 Å⁻¹ apart. The least direct gap is 1.81 eV, at Γ. Here k is in the reciprocal axes of the conventional cell."]}, "run_times": {"this_calculation": ["The learned potential PET-MAD, first guess at the structure, which DFT may not use (32 atoms): 13 s on 4 vCPUs (AMD EPYC).", "BLYP single point (32 atoms, 12 k-points, spin-polarised): 28 s on 4 vCPUs (AMD EPYC).", "BLYP single point (32 atoms, 48 k-points): 15 s on 16 vCPUs (Intel Xeon).", "BLYP relaxation (32 atoms, 12 k-points, 6 steps): 18 s on 16 vCPUs (Intel Xeon).", "BLYP single point with band energies, 2 runs (32 atoms, 12 k-points): 12 s (bands at 20 k-points) and 17 s (bands at 37 k-points) on 16 vCPUs (AMD EPYC).", "Together these used 19 vCPU-minutes."]}}